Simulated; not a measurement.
{"formula": "BiMg2ScO6", "space_group": "R3", "property": "Seebeck coefficient against doping and temperature", "of": {"carriers": "holes"}, "method": {"name": "Boltzmann equation at a constant relaxation time, on HSE06's bands with spin–orbit coupling, as our own script fitted them to its levels and r²SCAN's", "program": "The DFT code and BoltzTraP2 26.3.1", "known_error": "In our only tests with gaps over 1 eV in r²SCAN, on three oxides and TiCoSb, whose gaps reach 2.2 eV, it fell short of all 14 measured coefficients, typically by a third."}, "notes": ["BoltzTraP2 interpolated the bands from 171 k-points that symmetry leaves distinct, and misses further points near the edges by about 4 meV.", "Each mass is that of one parabolic band with as many holes and the same conductivity or Seebeck coefficient.", "The values without an axis are for grains of all orientations side by side.", "While one sign of carrier conducts, the coefficient depends on how the relaxation time changes with energy, and not on its length. The second set of values has scattering in proportion to the density of states, which in doped crystals missed measurements by more, nearly always falling short, and sometimes had the wrong sign.", "Doping only moves the Fermi level in the static crystal's bands, which is crude at 10²¹ per cm³. Phonon drag and polarons are left out, and whether the crystal can be so doped or so heated isn't calculated.", "The remaining notes are on the crystal's structure and ground state.", "The gap in r²SCAN is typically 20 to 30% too narrow, by our tests."], "caution": "Some of these results are doubtful; see the notes after them.", "structure": {"cell": {"a": 5.294, "c": 14.24}, "sites": [["Bi", "3a", 0, 0, 0], ["Mg", "3a", 0, 0, 0.2075], ["Mg", "3a", 0, 0, 0.7069], ["Sc", "3a", 0, 0, 0.4955], ["O", "9b", 0.034, 0.6692, 0.7683], ["O", "9b", 0.0336, 0.3659, 0.2687]], "relaxed_in": "r²SCAN", "starting_structure": "a calculated one from the Alexandria database"}, "values": {"net_doping_per_cm3": [1e+18, 1e+19, 1e+20, 1e+21], "seebeck_coefficient_microvolt_per_K": {"300 K": [787, 589, 392, 203], "600 K": [860, 662, 464, 267], "900 K": [894, 696, 497, 299]}, "seebeck_coefficient_with_scattering_by_density_of_states_microvolt_per_K": {"300 K": [720, 522, 326, 149], "600 K": [820, 622, 424, 231], "900 K": [869, 671, 473, 276]}, "seebeck_coefficient_by_axis_microvolt_per_K": {"a": {"300 K": [794, 595, 398, 209], "600 K": [860, 662, 463, 266], "900 K": [891, 693, 494, 296]}, "c": {"300 K": [779, 581, 384, 195], "600 K": [861, 663, 464, 268], "900 K": [898, 700, 502, 304]}}, "conductivity_over_relaxation_time_1e18_per_ohm_m_s": {"300 K": [0.0068, 0.068, 0.68, 6.3], "600 K": [0.005, 0.05, 0.5, 4.8], "900 K": [0.0039, 0.039, 0.39, 3.8]}, "conductivity_over_relaxation_time_by_axis_1e18_per_ohm_m_s": {"a": {"300 K": [0.0057, 0.057, 0.56, 5.4], "600 K": [0.0043, 0.043, 0.43, 4.1], "900 K": [0.0033, 0.033, 0.33, 3.2]}, "c": {"300 K": [0.0091, 0.091, 0.9, 8.2], "600 K": [0.0064, 0.064, 0.64, 6.1], "900 K": [0.0051, 0.051, 0.51, 5.0]}}, "fermi_level_below_the_valence_band_top_eV": {"300 K": [-0.17, -0.11, -0.05, 0.01], "600 K": [-0.41, -0.29, -0.17, -0.05], "900 K": [-0.66, -0.48, -0.3, -0.12]}, "conductivity_mass_in_electron_masses": {"300 K": [4.1, 4.1, 4.2, 4.5], "600 K": [5.7, 5.7, 5.7, 5.9], "900 K": [7.2, 7.2, 7.2, 7.4]}, "seebeck_mass_in_electron_masses": {"300 K": [9.7, 9.7, 9.8, 9.9], "600 K": [8.6, 8.6, 8.6, 8.4], "900 K": [7.4, 7.4, 7.4, 7.3]}, "highest_power_factor_over_relaxation_time_1e10_W_per_m_K2_s": {"300 K": 26, "600 K": 34, "900 K": 34}, "doping_at_that_power_factor_per_cm3": {"300 K": 1e+21, "600 K": 1e+21, "900 K": 1e+21}, "seebeck_coefficient_at_that_power_factor_microvolt_per_K": {"300 K": 203, "600 K": 267, "900 K": 299}, "gap_of_these_bands_eV": 3.58}, "ground_state": {"method": "r²SCAN", "program": "dft", "energy_above_hull_meV_per_atom": 5, "magnetic_order": "none"}, "notes_on_the_results": {"notes": ["The bands are r²SCAN's, corrected by a fit to HSE06's own levels at 44 k-points. Near the edges the fit misses a point that is left out of it by about 8 meV, on average.", "The bands have a gap of 3.58 eV, against a gap of 2.60 eV in r²SCAN with spin–orbit coupling.", "Within 0.3 eV of their top, the valence bands have maxima at a point near k = (0.11, 0.2, 0.01) (one valley, in one spin–orbit branch), at a point near k = (0.33, −0.12, 0.02) (6 valleys, in one spin–orbit branch, 0.01 eV lower), at a point near k = (0.2, −0.06, 0.3) (6 valleys, in one spin–orbit branch, 0.08 eV lower), at the zone-boundary point k = (0, 0, 1.5) (one valley, 0.10 eV lower) and further off at other points. Here k is in the reciprocal axes of the conventional cell. Valleys with a barrier of under 15 meV between them count as one. Where the coupling parts the spins, a valley that is named for a point may lie beside it.", "The highest power factor is sought among the dopings of 10¹⁷ to 10²¹ per cm³ that give the coefficient the carriers' own sign, and leave the Fermi level within 0.5 eV of the gap. At 300, 600 and 900 K it is still rising at one of those limits."]}, "run_times": {"this_property": ["r²SCAN+SOC single point with band energies, 5 runs (10 atoms, 98 k-points): from 8 s (bands at 10 k-points) to 17 s (bands at 115 k-points) on 16 vCPUs, summing to 61 s.", "r²SCAN+SOC single point with band energies (10 atoms, 98 k-points, bands at 3 k-points): 16 s on 4 vCPUs (AMD EPYC).", "Gaussian-process model of a hybrid's correction to the bands, 3 runs: 1 to 2 s each on 4 vCPUs (AMD EPYC), summing to 4 s.", "HSE06+SOC single point with band energies, 2 runs (10 atoms, 50 k-points, light settings): 1.9 min (bands at 19 k-points) and 2.0 min (bands at 15 k-points) on 16 vCPUs.", "BoltzTraP2, band interpolation and Boltzmann transport (10 atoms, 18 bands, 171 irreducible k-points): 13 s on 4 vCPUs (AMD EPYC).", "BoltzTraP2, band interpolation and search for valleys (10 atoms, 18 bands, 171 irreducible k-points): 4 s on 4 vCPUs (AMD EPYC).", "Together these used 82 vCPU-minutes."]}}